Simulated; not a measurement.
{"formula": "NiTi4O4(PO4)4", "space_group": "P2_1/c", "property": "refractive index and optical absorption", "method": {"name": "r²SCAN+U by independent particles, moved to HSE06's gap, without excitons, local fields, phonons or spin–orbit coupling", "program": "dft", "known_error": "We have no test on magnets, and in our tests on 54 other crystals with direct gaps over 1.2 eV, it missed the refractive index measured below the gap by 3% on average."}, "notes": ["The onsets share the error of HSE06's gap. In our tests on 44 magnetic insulators of 3d metals, HSE06 missed the measured gap, mostly an edge of absorption, by 0.7 eV on average, and was usually too wide.", "Coordinates of k are in the reciprocal axes of the conventional cell.", "The remaining notes are on the crystal's structure and ground state.", "In our tests on oxides, the gap in r²SCAN with a U missed measured ones by 0.5 eV on average, and was about as often too wide as too narrow.", "r²SCAN+U can choose the wrong magnetic order, or give one to a crystal that really has none."], "caution": "Some of these results are doubtful; see the notes after them.", "values": {"refractive_index_at_long_wavelengths": 1.92, "electronic_permittivity": 3.67, "refractive_index_at_589_nm": 1.99, "refractive_index_at_589_nm_by_polarisation": {"along b": 1.94, "nearly perpendicular to the ab plane": 1.98, "at 6° from a": 2.06}, "birefringence_at_long_wavelengths": 0.113, "birefringence_at_589_nm": 0.125, "abbe_number": null, "onset_of_direct_absorption_at_1_per_μm_eV": 2.62, "onset_above_band_gap_eV": 0.14, "onset_of_direct_absorption_at_10_per_μm_eV": 5.06, "direct_absorption_at_589_nm_per_μm": 0, "efficiency_of_an_ideal_solar_cell_0.5_μm_thick_by_direct_absorption_percent": 9.5}, "structure": {"cell": {"a": 7.474, "b": 7.312, "c": 14.719, "beta": 120.1}, "sites": [["Ni", "2a", 0, 0, 0], ["Ti", "4e", 0.2633, 0.2411, 0.3772], ["Ti", "4e", 0.2856, 0.7179, 0.1325], ["P", "4e", 0.0005, 0.128, 0.6274], ["P", "4e", 0.4908, 0.1166, 0.1209], ["O", "4e", 0.007, 0.1633, 0.8944], ["O", "4e", 0.086, 0.246, 0.7257], ["O", "4e", 0.0927, 0.7457, 0.4698], ["O", "4e", 0.1667, 0.4999, 0.88], ["O", "4e", 0.1747, 0.016, 0.6268], ["O", "4e", 0.3153, -0.0061, 0.116], ["O", "4e", 0.3405, 0.4981, 0.3781], ["O", "4e", 0.394, 0.2525, 0.5281], ["O", "4e", 0.4145, 0.7346, 0.2793], ["O", "4e", 0.505, 0.6632, 0.1228]], "relaxed_in": "r²SCAN+U (U = 2.4 eV on Ni and 1.4 eV on Ti)", "starting_structure": "a calculated one from the Alexandria database"}, "ground_state": {"method": "r²SCAN+U", "program": "dft", "energy_above_hull_meV_per_atom": 68, "magnetic_order": "ferromagnetic", "kind_of_order_is_decided_in_this_method": false}, "notes_on_the_results": {"notes": ["Every transition is moved up by 1.36 eV, which makes the least direct gap 2.59 eV, as in HSE06. The band gap in HSE06 is 2.48 eV, and without phonons nothing is absorbed between the two. The calculated cell is nearly 2 copies of a smaller one, whose bands it folds together, so the least direct gap here may be an indirect gap of that smaller cell.", "The transition across r²SCAN+U's least direct gap, at a point near k = (0, 0.33, 0) in this cell's folded zone, is weak: its Kane energy 2|p|²/m is 0.01 eV, as a mean over polarisations. That is summed over the 2 transitions within about 0.03 eV of the lowest. The first transition at that point whose mean Kane energy is 1 eV or more lies 2.73 eV higher.", "The polarisations' onsets lie close together: their spread, from where one reaches 1 per μm to where all do, is 0.06 eV.", "Up to 10 eV, the mean ε₂, smoothed by 0.1 eV, has peaks of 0.63 at 3.4 eV and 4.6 at 5.6 eV.", "The mean index rises by 0.1162 from 656 to 486 nm, for an Abbe number of 8.6, which doesn't count, since the crystal absorbs at or near those wavelengths.", "Sunlight (AM1.5G) offers 6.4 mA/cm² above the band gap of 2.48 eV, of which a film 500 nm thick on a mirror, with no reflection at its front, absorbs 4.8 by direct transitions. With only the radiative loss of a perfect absorber with that gap, a film's efficiency would be 9.5%. That is as uncertain as the absorption near the edge.", "The shift exceeds the gap that it corrects, so the strength of the absorption near the edge is uncertain. Where that absorption is strong, the index is uncertain too, even at long wavelengths. In a magnet one shift for all transitions is crude, and those within an ion's own shell, which colour many such crystals, are missing.", "The remaining notes are on the crystal's structure and ground state.", "The magnetic order is undecided, since the lowest states are too close to rank with confidence. The spins lie 7.3 Å or more apart and hardly couple, so they would be paramagnetic at all but the lowest temperatures."]}, "run_times": {"this_property": ["HSE06 single point with band energies (58 atoms, 12 k-points, bands at 7 k-points, spin-polarised): 1.9 min on 32 vCPUs (Intel Xeon).", "r²SCAN+U single point with independent-particle optics (58 atoms, 60 k-points, 30-point k-mesh for the optics, 417 bands, k·p interpolation between the k-points, spin-polarised): 4.3 min on 16 vCPUs (Intel Xeon).", "r²SCAN+U single point with independent-particle optics (58 atoms, 60 k-points, 1 k-point for the optics, 122 empty bands, spin-polarised): 5.9 min on 16 vCPUs (Intel Xeon).", "Together these used 3.7 vCPU-hours."]}}